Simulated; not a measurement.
{"formula": "Zr2Ni6Si", "space_group": "C2/m", "property": "Bader charges", "method": {"name": "r²SCAN, with Bader's analysis of the density", "program": "our DFT code", "known_error": "In our tests on over 100 crystals, our DFT code's and VASP's mean charges of an element differed by 0.01 e in the median, and by about 0.3 e at most, in perchlorates, where our DFT code's match a calculation with all the electrons."}, "notes": ["A Bader charge is not an oxidation state: in a salt it's usually smaller, and in an alloy it also counts how the atoms share the space.", "Our own script averages the atoms' charges, and gives any maximum of the density on a bond between two like atoms of a non-metal or metalloid to those atoms.", "Electrons between the atoms, as in an electride, count as an atom's unless the density has a maximum there."], "values": {"mean_charges_e": {"Zr": 1.63, "Ni": -0.53, "Si": -0.09}, "mean_basin_volumes_Å3": {"Zr": 12.8, "Ni": 12.7, "Si": 12.7}}, "structure": {"cell": {"a": 4.77, "b": 7.962, "c": 6.243, "beta": 104.77}, "sites": [["Zr", "4i", 0.3995, 0, 0.7256], ["Ni", "4e", 0.25, 0.25, 0], ["Ni", "8j", 0.1158, 0.1658, 0.3451], ["Si", "2a", 0, 0, 0]], "relaxed_in": "r²SCAN", "starting_structure": "a calculated one, made by putting other elements into a structure from the Materials Project or the Crystallography Open Database and relaxing it with the learned potential PET-OMat"}, "ground_state": {"method": "r²SCAN", "program": "our DFT code", "energy_above_hull_meV_per_atom": 19, "magnetic_order": "none"}, "run_times": {"this_property": ["Our DFT code, r²SCAN single point with Bader charges (9 atoms, 768 k-points): 19 s on 16 vCPUs (AMD EPYC)."]}}